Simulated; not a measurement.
{"formula": "ZrCuAu2Zn2", "space_group": "P-3m1", "property": "electric field gradients and quadrupole couplings", "method": {"name": "r²SCAN", "program": "dft", "known_error": "These runs use's own PAW data, which differ from the ground state's."}, "notes": ["The gradients are for atoms at rest. Vzz is the tensor's principal value of largest size. A coupling is the size of eQVzz/h, for the isotope's tabulated quadrupole moment Q (Stone, IAEA, INDC(NDS)-0833, 2021).", "Spin–orbit coupling is left out, which can move the gradients at and beside Au. In our tests it moved some heavy elements' by next to nothing, and Bi's in Bi₂Se₃ by over half."], "caution": "Some of these results are doubtful; see the notes after them.", "values": {"sites": {"Zr": {"Vzz_1e21_V_per_m2": -5.58, "asymmetry": 0.0, "isotope": "91Zr", "quadrupole_coupling_size_MHz": 23.8, "highest_NQR_line_MHz": 7.13}, "Cu": {"Vzz_1e21_V_per_m2": -0.93, "asymmetry": 0.0, "isotope": "63Cu", "quadrupole_coupling_size_MHz": 4.93, "highest_NQR_line_MHz": 2.47}, "Au": {"Vzz_1e21_V_per_m2": 17.4, "asymmetry": 0.0, "Vzz_axis": "along c (towards a neighbouring Zn)", "isotope": "197Au", "quadrupole_coupling_size_MHz": 231, "highest_NQR_line_MHz": 115}, "Zn": {"Vzz_1e21_V_per_m2": 4.83, "asymmetry": 0.0, "isotope": "67Zn", "quadrupole_coupling_size_MHz": 14.3, "highest_NQR_line_MHz": 4.28}}}, "structure": {"cell": {"a": 4.378, "c": 5.93}, "sites": [["Zr", "1a", 0, 0, 0], ["Cu", "1b", 0, 0, 0.5], ["Au", "2d", "1/3", "2/3", 0.2425], ["Zn", "2d", "1/3", "2/3", 0.6903]], "relaxed_in": "r²SCAN", "starting_structure": "a calculated one from the Alexandria database"}, "ground_state": {"method": "r²SCAN", "program": "dft", "energy_above_hull_meV_per_atom": 59, "magnetic_order": "none"}, "notes_on_the_results": {"notes": ["By Löwdin's projections in the DFT code, Au's d orbitals hold 9.66 electrons, and dxy + dx²−y² − (dxz + dyz)/2 − dz² is −0.03, with z along the axis of Vzz. These counts move charge from anions to cations, so they compare only between sites with like neighbours, and to about 0.03 electron. A positive imbalance makes Vzz more positive, but uneven p orbitals, which aren't counted, often outweigh it.", "The gradient at Au is less sure than the known error says. Those of linear gold(I) were 11 to 38% too small, and those of square-planar gold(III) up to 1.9 mm/s off, most of all where the measured one is near zero.", "At Zr, Cu and Zn, a coarser mesh of k-points may change the gradient by up to a quarter, or by 0.04 × 10²¹ V/m² where it is small."]}, "run_times": {"this_property": ["r²SCAN single point with electric field gradients (6 atoms, 4,500 k-points): 43 s on 4 vCPUs (Intel Xeon).", "r²SCAN single point with electric field gradients on a coarser k-mesh as a check (6 atoms, 2,304 k-points): 48 s on 4 vCPUs (Intel Xeon).", "r²SCAN single point (6 atoms, 972 k-points): 19 s on 4 vCPUs (AMD EPYC).", "Together these used 7.3 vCPU-minutes."]}}